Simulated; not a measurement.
{"formula": "NaF", "space_group": "Fm-3m", "property": "the band gap in LAK, TASK, mTASK or HLE17, semilocal stand-ins for a hybrid", "method": {"name": "a meta-GGA made for gaps, starting from the crystal as relaxed in r²SCAN", "program": "VASP 6.6.1", "settings": {"functional": "TASK"}, "run_in": "TASK", "in_general": "Each meta-GGA is self-consistent on the ground state's structure and magnetic order, without spin–orbit coupling. In our tests against measured gaps, mean errors for s–p semiconductors and wide-gap insulators were: TASK +0.1 and −0.5 eV, mTASK +0.4 and +0.5, LAK −0.2 and −2.4, HLE17 −0.3 and −1.7, and r²SCAN −0.6 and −2.5. All were low for oxides with empty d shells, and TASK averaged −0.7 in oxides and fluorides. VASP gives the levels, and our own scripts find the band edges. Any check in GPAW calls Libxc through a wrapper of our own for LAK and HLE17, and makes some of its PAW files afresh."}, "structure": {"cell": {"a": 4.594}, "sites": [["Na", "4a", 0, 0, 0], ["F", "4b", 0.5, 0.5, 0.5]], "relaxed_in": "r²SCAN", "starting_structure": "a measured one from the Crystallography Open Database"}, "values": {"band_gap_in_TASK_in_eV": 10.53, "excess_of_the_least_direct_gap_over_the_band_gap_in_TASK_in_eV": 0}, "notes_on_the_results": {"notes": ["Band gap in TASK, by VASP, on the structure that r²SCAN gave: 10.53 eV, direct, at Γ.", "Band gap in r²SCAN itself, by our DFT code in the ground state: 7.28 eV, direct, at Γ."]}, "run_times": {"this_calculation": ["VASP, TASK ground state and band-edge search (2 atoms, 7×7×7 k-mesh): 45 s on 16 vCPUs (AMD EPYC)."]}}